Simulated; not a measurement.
{"formula": "HfZr2AgN", "space_group": "P4/mmm", "property": "relaxed structure and formation energy", "method": {"name": "r²SCAN", "program": "dft", "known_error": "On compounds other than oxides and halides in our tests, it missed measured formation enthalpies by 0.06 eV per atom and volumes by 1.6% on average. Its competing phases and elements may have used any of our builds. Put on one zero, their energies agreed within 0.13 meV per atom in nine of ten, but about one magnetic run in fifty ended in another state."}, "notes": ["A learned potential took the relaxation's first steps, and DFT finished it. No distortion of lower symmetry was looked for, except any that an order of spins or orbitals brings, so the crystal may be unstable against one.", "The values with spin–orbit coupling rest on a further run, with no atom moved. All the others leave it out.", "The hull is built from a list of measured and predicted phases of these elements, in the same method. Most of those were relaxed by a learned potential and then loosely by DFT, which in a few left the potential's cell as it was.", "In our tests the cohesive energies of 22 transition metals missed by 0.4 eV per atom on average, and a compound carries its elements' errors in proportion.", "The states at the Fermi level are averaged over about 0.1 eV.", "The formation energy is relative to hcp Hf, ω-Zr (lower in r²SCAN than its usual form), fcc Ag and N₂ molecules.", "Our list of phases has no other structure of this formula, so none was compared."], "structure": {"cell": {"a": 4.469, "c": 4.4}, "sites": [["Hf", "1a", 0, 0, 0], ["Zr", "2e", 0, 0.5, 0.5], ["Ag", "1c", 0.5, 0.5, 0], ["N", "1b", 0, 0, 0.5]], "relaxed_in": "r²SCAN", "before_relaxation": {"source": "a calculated one from the Alexandria database", "space_group": "P4/mmm", "cell": {"a": 4.502, "c": 4.412}, "sites": [["Hf", "1a", 0, 0, 0], ["Zr", "2e", 0, 0.5, 0.5], ["Ag", "1c", 0.5, 0.5, 0], ["N", "1b", 0, 0, 0.5]]}}, "values": {"formation_energy_eV_per_atom": -0.808, "energy_above_hull_meV_per_atom": 68, "cohesive_energy_eV_per_atom": 5.89, "band_gap_eV": 0.0, "states_at_fermi_level_per_eV_per_atom": 0.46, "unenhanced_sommerfeld_coefficient_mJ_per_K2_per_mol_of_atoms": 1.09, "density_g_per_cm3": 9.12, "volume_Å3_per_atom": 17.58, "magnetic_order": "none", "formation_energy_with_spin_orbit_eV_per_atom": -0.81, "band_gap_with_spin_orbit_eV": 0.0, "states_at_fermi_level_with_spin_orbit_per_eV_per_atom": 0.47, "dimensions_of_bonding": 3, "is_polar": false, "nearest_neighbours_Å": {"Hf–N": 2.2, "Zr–N": 2.23, "Zr–Ag": 3.14}, "neighbours": {"Hf": "2 N at 2.20 Å (180° apart), 8 Zr at 3.14 Å and 4 Ag at 3.16 Å", "Zr": "2 N at 2.23 Å (180° apart), 4 Hf at 3.14 Å, 4 Ag at 3.14 Å and 4 Zr at 3.16 Å", "Ag": "8 Zr at 3.14 Å and 4 Hf at 3.16 Å [cuboctahedron]", "N": "2 Hf at 2.20 Å and 4 Zr at 2.23 Å [NHf₂Zr₄ octahedron]"}, "lowest_mixture_of_other_formulas": [{"formula": "Zr3AgN", "space_group": "Cmcm", "share_of_atoms": 0.667, "formation_energy_eV_per_atom": -0.885, "structure_is_from": "Alexandria"}, {"formula": "HfAg", "space_group": "P4/nmm", "share_of_atoms": 0.133, "formation_energy_eV_per_atom": -0.11, "structure_is_from": "the Materials Project"}, {"formula": "Hf3N2", "space_group": "R-3m", "share_of_atoms": 0.111, "formation_energy_eV_per_atom": -1.608, "structure_is_from": "the Materials Project"}, {"formula": "Hf3N", "space_group": "P6_322", "share_of_atoms": 0.089, "formation_energy_eV_per_atom": -1.051, "structure_is_from": "Alexandria"}], "energy_above_that_mixture_meV_per_atom": 68}, "notes_on_the_results": {"notes": ["No lower state came from starting with parallel or opposed spins. The first, coarse run had moments, which died in the relaxation."]}, "run_times": {"relaxation_and_ground_state": ["The learned potential PET-MAD, first guess at the structure, which DFT may not use (5 atoms): 15 s on 4 vCPUs (AMD EPYC).", "r²SCAN single point, 13 runs: from 6 s (5 atoms, 392 k-points, light settings) to 20 s (10 atoms, 180 k-points, spin-polarised, light settings) on 4 vCPUs (AMD EPYC), summing to 2.4 min.", "r²SCAN relaxation, 2 runs (5 atoms, 432 k-points, spin-polarised, 5 steps): 23 to 28 s each on 4 vCPUs (AMD EPYC).", "r²SCAN single point with band energies (5 atoms, 490 k-points, bands at 224 k-points): 12 s on 4 vCPUs (AMD EPYC).", "r²SCAN single point with density of states (5 atoms, 250 k-points, 2,000-point k-mesh for the density of states): 13 s on 4 vCPUs (AMD EPYC).", "r²SCAN+SOC single point with density of states (5 atoms, 250 k-points, 2,000-point k-mesh for the density of states): 13 s on 16 vCPUs (AMD EPYC).", "Together these used 19 vCPU-minutes."]}}